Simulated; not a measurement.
{"formula": "Cs2CuMnSe4", "space_group": "Fddd", "property": "orbital make-up of the electronic states", "method": {"name": "r²SCAN+rVV10, with Löwdin's projections of the states", "program": "our DFT code", "known_error": "In our tests on 61 crystals, our DFT code and VASP agreed within 0.05 eV on a centre and 1 point on a share nine times in ten, but another choice of orbitals often changes a share by 10 to 60% of itself, and typically moves a centre by 0.1 eV, or by 0.3 for an early metal's d and 0.7 for a metal's p."}, "notes": ["Our DFT code projects the states on free atoms' orbitals, made orthogonal by Löwdin's method, and our own script averages over energy, so counts and shares are approximate.", "A shell's centre is the mean energy of the middle 80% of its filled states, over all its element's atoms, and its marks are the means around their 10% and 90% points. Its count includes its share of the bonds, so a formally empty shell has one too.", "Energies are from the Fermi level, and states are counted down to −12 eV, or −17 for Cs 5p and Se 4p. A shell may have gaps between its marks, so its centre is a mean and needn't be a level. Weight in a distant band can pull a mark far out, and the centre too.", "Densities of states are of both spins, and are converged to about 5%, except beside narrow peaks and in dips. Those at the Fermi level are averaged over about 0.1 eV, so beside a steep edge they take in its tail.", "The empty d shell of Cs isn't projected on, though those of Ca, Sr and Ba are. So the other atoms' figures take in part of that weight, and can read up to about a fifth higher than they would beside one of those three.", "The rest of the states lies in shells that aren't named, such as most elements' outer s, or in no orbital, as between the atoms. Most metals' empty p shells aren't projected on, so their neighbours' counts and shares take in part of that weight.", "These states are calculated without spin–orbit coupling, which would split Cs 5p and Se 4p.", "The remaining notes are on the crystal's structure and ground state.", "r²SCAN+rVV10 can give a metal moments that are too large, or that the real one lacks, and can choose the wrong order."], "caution": "The crystal's structure or ground state is in some doubt; see the notes after the results.", "structure": {"origin_choice": 2, "cell": {"a": 5.801, "b": 13.877, "c": 24.576}, "sites": [["Cs", "16g", 0.125, 0.125, 0.3036], ["Cu", "8a", 0.125, 0.125, 0.125], ["Mn", "8b", 0.125, 0.125, 0.625], ["Se", "32h", 0.1102, 0.2826, 0.8218]], "relaxed_in": "r²SCAN+rVV10", "starting_structure": "a calculated one from the Alexandria database"}, "values": {"filled_shells": {"Cs 5p": {"electrons_per_atom": 6.0, "centre_eV": -8.57, "lower_mark_eV": -8.7, "upper_mark_eV": -8.4}, "Cu 3d": {"electrons_per_atom": 9.6, "centre_eV": -2.74, "lower_mark_eV": -3.8, "upper_mark_eV": -1.1}, "Mn 3d": {"electrons_per_atom": 5.5, "centre_eV": -3.17, "lower_mark_eV": -4.3, "upper_mark_eV": -1.2}, "Se 4p": {"electrons_per_atom": 4.8, "centre_eV": -2.62, "lower_mark_eV": -4.4, "upper_mark_eV": -0.7}}, "states_at_the_fermi_level_per_eV_per_atom": 0.076, "mean_states_per_eV_per_atom_in_ranges_from_the_fermi_level": {"−1.5 to 0 eV": 0.65, "−0.3 to 0 eV": 0.11, "0 to 0.3 eV": 0.36, "0 to 1.5 eV": 0.27}, "shares_at_the_fermi_level_percent": {"Se 4p": 60, "Mn 3d": 22, "Cu 3d": 10, "the rest": 8}, "states_at_the_fermi_level_per_eV_per_atom_of_its_element": {"Cu 3d": 0.058, "Mn 3d": 0.14, "Se 4p": 0.091}}, "ground_state": {"method": "r²SCAN+rVV10", "program": "our DFT code", "energy_above_hull_meV_per_atom": 65, "magnetic_order": "ferromagnetic", "kind_of_order_is_decided_in_this_method": false}, "notes_on_the_results": {"notes": ["Within 1.5 eV of the Fermi level the density of states, per eV and atom and averaged over about 0.1 eV, is highest (1.36) at −1.00 eV. It stays above half of that from −1.23 to −0.58 eV. Unaveraged, it is under 0.002, as in a gap or a very light band, from about +0.98 to +1.33 eV.", "The remaining notes are on the crystal's structure and ground state.", "The magnetic order is undecided, since the lowest states are too close to rank with confidence.", "The gap depends on the order: in r²SCAN+rVV10 and on the same k-points, another state, with opposed spins and no net moment, has a gap of 0.25 eV.", "The ground state's bands, in r²SCAN+rVV10, touch or overlap only slightly, and that functional can close a real gap."]}, "run_times": {"this_property": ["Our DFT code, r²SCAN+rVV10 single point with density of states (16 atoms, 7×7×7 k-mesh, 13×13×13 k-mesh for the density of states, spin-polarised): 6.1 min on 16 vCPUs (Intel Xeon)."]}}